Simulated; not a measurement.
{"subject": "A step of wet etching: the Si–H bond of Si(GeH₃)(OH)₂–H, attacked in water by H₂O₂, as an oxidant, with 3 further water molecules", "context": "The cluster is a free molecule that stands for one site of SiGe, with no lattice to hold it. The etchant is met in peroxide baths. Clusters and etchants are crossed systematically, so this needn't be a workable etch, and one step's rate isn't a film's etch rate.", "cluster_smiles": "O[Si:1](O)([GeH3])[H:2]", "etchant_smiles": "[OH:3][OH:4]", "numbered_atoms": "1 is the centre, 2 leaves it, and 3 or an atom like it attacks, and parts from 4. Protons on N, O, S and halogens are free to move, so the names are of the starting forms.", "total_charge": 0, "method": {"search": "A learned potential (OrbMol-v2), with a correction for the solvent that we fitted to DFT, searched at random for the complexes, intermediates and saddles, with protons passing directly or by way of the other molecules. It kept only paths on which the named etchant breaks the named bond, though a water may bind the centre too, and which leave the cluster's other bonds whole. So an attack by another of the molecules, on another bond or on a capping group may be faster. Most of that search ran on a quicker network that we taught to copy the potential, which then refined the lowest. All structures are closed shells, so no path by way of radicals, or of the solid's own electrons and holes, was searched.", "structures_and_vibrations": "B3LYP-D4 in PySCF, in a C-PCM continuum of water with SMD's radii (but at least 2 Å for metals), then converged the lowest candidates, followed each saddle downhill to both its ends by relaxations in short steps, and gave the vibrations, by differences of its forces. Its basis is def2-SVP on H to F, and def2-TZVP on heavier atoms without the main groups' f functions, with diffuse functions on N, chalcogens and halogens. Every structure, vibration and energy here is from DFT or beyond. ", "energies": "Final energies are single points by PySCF, in the def2-TZVPD basis with density fitting, in SMD's continuum of water at 25 °C, with SMD18's radii for Br and I and at least 2 Å for each metal. Elements past Kr have def2's scalar-relativistic core potentials, and there is no other relativity, no spin–orbit coupling and no counterpoise correction. The second continuum is C-PCM, with 1.2 times the van der Waals radii (1.32 Å for H, and at least 2.4 Å for metals) and no surface tensions. The values in a vacuum are on the same structures. There most ions with two or more negative charges don't bind their last electrons, which only the basis holds in. CCSD(T) is a composite estimate of its basis limit in a vacuum, with ωB97M-V's solvation energy added: Hartree–Fock in quadruple zeta, MP2's correlation extrapolated from triple and quadruple zeta (both by PySCF), and Psi4's DLPNO-CCSD(T) less its local MP2 in triple zeta, with its normal cut-offs, but for a tight one on pairs and looser ones on triples. The bases are jun-cc-pV(n+d)Z for H, B to F and Al to Cl, cc-pwCVnZ for the d block, and aug-cc-pwCVnZ less its highest diffuse shell for the heavier p block, with core potentials from Cu on. The d block's outer cores and the heavier p block's d shells are correlated, and other cores are frozen. On 14 small reactions of ours, the local approximation was 0.014 eV (0.6% of their mean size) from canonical CCSD(T) on average, and at most 0.04 eV (3%), and bound every complex a little too weakly.", "charges_and_bond_orders": "Charges, Wiberg's bond orders (both in intrinsic atomic orbitals) and frontier levels are ωB97M-V's in SMD. Atoms are numbered by their lines in that point's own structure, and angles are in degrees.", "free_energies": "A free energy adds to each method's energy the zero-point and thermal terms of a rigid rotor and harmonic oscillator, with Grimme's free-rotor entropy for soft modes, at 1 mol/L. Each state is the lowest arrangement that was found for it, with no symmetry number or entropy of conformers, so values are for one bond. Changes of conformer and of hydrogen bonds, the moves of protons away from an intermediate's centre or within the reactants' and products' complexes, and a metal's uptake of water are all taken to be fast.", "barriers_and_rates": "The barrier is the largest rise in free energy along the path, from the separate reactants, their complex, or any intermediate that is reached before that rise's top. B3LYP-D4, with estimated thermal terms, judges which minima off the path are so reached. But where such a minimum seemed deep enough to raise the barrier, and its way in lay within about 30 kJ/mol of that top, ωB97M-V at 25 °C settles it for all methods. Every method's barrier is along the path that is lowest by ωB97M-V, which needn't be its own lowest. Rates are Eyring's, with no tunnelling or recrossing. The continuum is that of pure water at 25 °C at every temperature, which is a rough stand-in for a hot or concentrated bath, and its own entropy is counted in the energy. Bringing molecules together costs a gas's entropy here, so a barrier from the separate reactants probably grows too fast with temperature, by roughly 15 kJ/mol in 100 K, and these rates give no reliable activation energy."}, "known_errors": "These calculations missed their check against measurements, in every method. On 31 measured rates of molecules in water, ωB97M-V's barriers are 13 kJ/mol (17%) off on average, which is over a hundredfold in rate. It orders 49 of 53 clearly different pairs of molecules' rates rightly, but its differences are about as far off as the measured ones are large. Against 19 etch rates of Si, Ge and their compounds, each taken as one site's barrier, it's 27 kJ/mol (30%) off, and orders only 16 of 21 clear pairs rightly, so it doesn't predict selectivities. Its 22 activation energies are 30 kJ/mol (51%) too low on average. No molecule tested an oxidation, fluoride's attack on Si, or any bond of Si or Ge but Si–O, and nothing tested HfO₂, ZrO₂, a low-k film or any III–V compound but AlN. For Si–Si and Si–H bonds, ωB97M-V's barriers are 4 kJ/mol (5%) off on average against five etch rates of silicon, in baths with no oxidant. In our oxidations by peroxides, ωB97M-V is on average 14 kJ/mol (about 12% of the barrier) above CCSD(T) at 100 highest saddles whose O–O is over 1.7 Å, by up to 49, but on average level with it at 292 shorter ones. So a barrier with a long O–O is probably too high, and its choice between two mechanisms with unlike O–O lengths is unreliable. The products' complex is the lowest oxidised form that was found, which may lie further steps beyond the last saddle. In our own tests, three new searches in place of the one, with an earlier and less thorough way of following them up, moved 102 barriers by 4 kJ/mol (6%) on average, 13 of them by over 10, and by at most 26. Converging and vibrating the structures again in a triple-zeta basis on every atom moved 21 smaller cases' barriers by 1.2 kJ/mol (1.4%) on average, and by at most 4. The forces leave out the grid's response. Adding it, on a finer grid, moved 34 structures' free energies by 0.3 kJ/mol on average (0.4% of a typical barrier), and by at most 3.", "separate_reactants": {"about": "The zero of every level is the cluster alone at 1 mol/L, and the etchant together with its waters at 1 mol/L, each in the continuum.", "cluster": {"centre": "Si2", "centre's_charge": 1.28, "centre's_neighbours": [{"atoms": "Si2–H6", "group": "H, which leaves", "length_ang": 1.477, "bond_order": 0.89, "charge": -0.18}, {"atoms": "Si2–O1", "group": "OH", "length_ang": 1.658, "bond_order": 0.75, "charge": -0.91, "hydrogen_bonds_accepted": 0, "angle_from_the_leaving_atom": 104}, {"atoms": "Si2–O3", "group": "OH", "length_ang": 1.658, "bond_order": 0.75, "charge": -0.91, "hydrogen_bonds_accepted": 0, "angle_from_the_leaving_atom": 104}, {"atoms": "Si2–Ge4", "group": "GeH₃", "length_ang": 2.392, "bond_order": 0.92, "charge": 0.14, "angle_from_the_leaving_atom": 115}], "highest_filled_eV": -9.667, "lowest_empty_eV": 0.887}, "etchant_with_its_waters": {"molecules": "H₂O₂ + 3 H₂O", "highest_filled_eV": -10.452}}, "mechanism": "oxidation in several steps", "lowest_path_found": [{"point": "the reactants' complex", "molecules": "GeSiH₆O₂ + H₂O₂ + 3 H₂O", "free_energy_at_25_C_kJ_per_mol": {"ωB97M-V": 20.0, "PBE0-D3(BJ)": 15.3, "r²SCAN-D4": 14.7, "LC-ωPBE-D3(BJ)": 20.8, "ωB97M-V in C-PCM": 20.7}, "energy_without_thermal_terms_by_ωB97M-V_kJ_per_mol": -38.5, "centre": "Si2", "centre's_charge": 1.25, "centre's_neighbours": [{"atoms": "Si2–H5", "group": "H, which leaves", "length_ang": 1.482, "bond_order": 0.88, "charge": -0.18}, {"atoms": "Si2–O1", "group": "OH", "length_ang": 1.657, "bond_order": 0.75, "charge": -0.9, "hydrogen_bonds_accepted": 1, "angle_from_the_leaving_atom": 110}, {"atoms": "Si2–O3", "group": "OH", "length_ang": 1.652, "bond_order": 0.77, "charge": -0.93, "hydrogen_bonds_accepted": 0, "angle_from_the_leaving_atom": 105}, {"atoms": "Si2–Ge4", "group": "GeH₃", "length_ang": 2.389, "bond_order": 0.93, "charge": 0.15, "angle_from_the_leaving_atom": 114}]}, {"point": "saddle 1", "what": "Between the two ends of its descents, Si2–O6 forms and H22 moves from O6 to O10.", "unstable_mode_per_cm": "518i", "that_mode_mostly_changes": ["O10–H22", "O6–H22"], "free_energy_at_25_C_kJ_per_mol": {"ωB97M-V": 69.5, "PBE0-D3(BJ)": 64.2, "r²SCAN-D4": 51.9, "LC-ωPBE-D3(BJ)": 71.8, "ωB97M-V in C-PCM": 69.8}, "energy_without_thermal_terms_by_ωB97M-V_kJ_per_mol": 17.5, "note": "By ωB97M-V, with the thermal terms, it lies under a neighbouring minimum, and so is no barrier from that side.", "centre": "Si2", "centre's_charge": 1.27, "centre's_neighbours": [{"atoms": "Si2–H5", "group": "H, which leaves", "length_ang": 1.522, "bond_order": 0.79, "charge": -0.27}, {"atoms": "Si2–O1", "group": "OH", "length_ang": 1.698, "bond_order": 0.67, "charge": -0.88, "hydrogen_bonds_accepted": 1, "angle_from_the_leaving_atom": 96}, {"atoms": "Si2–O3", "group": "OH", "length_ang": 1.688, "bond_order": 0.7, "charge": -0.9, "hydrogen_bonds_accepted": 0, "angle_from_the_leaving_atom": 96}, {"atoms": "Si2–Ge4", "group": "GeH₃", "length_ang": 2.417, "bond_order": 0.86, "charge": 0.12, "angle_from_the_leaving_atom": 95}, {"atoms": "Si2–O6", "group": "OH(O)", "length_ang": 1.97, "bond_order": 0.34, "charge": -0.45, "hydrogen_bonds_accepted": 0, "angle_from_the_leaving_atom": 177}], "other_changing_bonds": [{"atoms": "O6–H22", "length_ang": 1.199, "bond_order": 0.43}, {"atoms": "O10–H22", "length_ang": 1.218, "bond_order": 0.41}]}, {"point": "intermediate 1", "what": "an adduct", "molecules": "GeSiH₇O₄⁻ + H₃O⁺ + 2 H₂O", "free_energy_at_25_C_kJ_per_mol": {"ωB97M-V": 78.4, "PBE0-D3(BJ)": 74.9, "r²SCAN-D4": 62.1, "LC-ωPBE-D3(BJ)": 84.4, "ωB97M-V in C-PCM": 81.2}, "energy_without_thermal_terms_by_ωB97M-V_kJ_per_mol": 13.8, "centre": "Si2", "centre's_charge": 1.29, "centre's_neighbours": [{"atoms": "Si2–H5", "group": "H, which leaves", "length_ang": 1.491, "bond_order": 0.84, "charge": -0.24}, {"atoms": "Si2–O1", "group": "OH", "length_ang": 1.755, "bond_order": 0.59, "charge": -0.96, "hydrogen_bonds_accepted": 0, "angle_from_the_leaving_atom": 95}, {"atoms": "Si2–O3", "group": "OH", "length_ang": 1.725, "bond_order": 0.62, "charge": -0.85, "hydrogen_bonds_accepted": 1, "angle_from_the_leaving_atom": 113}, {"atoms": "Si2–Ge4", "group": "GeH₃", "length_ang": 2.422, "bond_order": 0.84, "charge": 0.11, "angle_from_the_leaving_atom": 128}, {"atoms": "Si2–O7", "group": "O(O)", "length_ang": 1.843, "bond_order": 0.47, "charge": -0.53, "hydrogen_bonds_accepted": 1, "angle_from_the_leaving_atom": 89}]}, {"point": "saddle 2", "what": "Between the two ends of its descents, H5–O6 forms, Si2–H5 breaks, O6–O7 breaks and H20 moves from O9 to O7.", "unstable_mode_per_cm": "597i", "that_mode_mostly_changes": ["H5–O6", "O6–O7"], "free_energy_at_25_C_kJ_per_mol": {"ωB97M-V": 124.2, "PBE0-D3(BJ)": 101.4, "r²SCAN-D4": 62.7, "LC-ωPBE-D3(BJ)": 142.4, "ωB97M-V in C-PCM": 122.5}, "energy_without_thermal_terms_by_ωB97M-V_kJ_per_mol": 65.7, "centre": "Si2", "centre's_charge": 1.36, "centre's_neighbours": [{"atoms": "Si2–H5", "group": "H, which leaves", "length_ang": 1.589, "bond_order": 0.56, "charge": -0.19}, {"atoms": "Si2–O1", "group": "OH", "length_ang": 1.692, "bond_order": 0.67, "charge": -0.89, "hydrogen_bonds_accepted": 1, "angle_from_the_leaving_atom": 92}, {"atoms": "Si2–O3", "group": "OH", "length_ang": 1.723, "bond_order": 0.59, "charge": -0.89, "hydrogen_bonds_accepted": 1, "angle_from_the_leaving_atom": 165}, {"atoms": "Si2–Ge4", "group": "GeH₃", "length_ang": 2.413, "bond_order": 0.85, "charge": 0.1, "angle_from_the_leaving_atom": 91}, {"atoms": "Si2–O6", "group": "O(O)", "length_ang": 1.708, "bond_order": 0.65, "charge": -0.57, "hydrogen_bonds_accepted": 0, "angle_from_the_leaving_atom": 65}], "other_changing_bonds": [{"atoms": "H5–O6", "length_ang": 1.771, "bond_order": 0.18}, {"atoms": "O6–O7", "length_ang": 1.673, "bond_order": 0.74}, {"atoms": "O7–H20", "length_ang": 1.479, "bond_order": 0.22}, {"atoms": "O9–H20", "length_ang": 1.049, "bond_order": 0.62}]}, {"point": "the products' complex", "molecules": "GeSiH₆O₃ + 4 H₂O", "free_energy_at_25_C_kJ_per_mol": {"ωB97M-V": -436.6, "PBE0-D3(BJ)": -435.7, "r²SCAN-D4": -441.1, "LC-ωPBE-D3(BJ)": -436.2, "ωB97M-V in C-PCM": -436.5}, "energy_without_thermal_terms_by_ωB97M-V_kJ_per_mol": -497.8, "centre": "Si2", "centre's_charge": 1.59, "centre's_neighbours": [{"atoms": "Si2–H5", "group": "H(O), which leaves", "length_ang": 2.283, "bond_order": 0, "charge": 0.39}, {"atoms": "Si2–O1", "group": "OH", "length_ang": 1.637, "bond_order": 0.77, "charge": -0.94, "hydrogen_bonds_accepted": 0}, {"atoms": "Si2–O3", "group": "OH", "length_ang": 1.649, "bond_order": 0.75, "charge": -0.91, "hydrogen_bonds_accepted": 0}, {"atoms": "Si2–Ge4", "group": "GeH₃", "length_ang": 2.389, "bond_order": 0.88, "charge": 0.11}, {"atoms": "Si2–O6", "group": "OH", "length_ang": 1.651, "bond_order": 0.73, "charge": -0.91, "hydrogen_bonds_accepted": 1}]}], "barrier": {"at_25_C_kJ_per_mol": {"ωB97M-V": 124.2, "PBE0-D3(BJ)": 101.4, "r²SCAN-D4": 62.7, "LC-ωPBE-D3(BJ)": 142.4, "ωB97M-V in C-PCM": 122.5}, "range_over_the_methods_kJ_per_mol": 79.7, "that_range_as_percent_of_ωB97M-V's_barrier": 64, "by_ωB97M-V_it_runs": "from the separate reactants to saddle 2", "its_parts_by_ωB97M-V_kJ_per_mol": {"energy_in_a_vacuum": 8.9, "the_continuum": 56.8, "zero_point_energy": 1.7, "thermal_enthalpy": -4.8, "minus_T_times_entropy": 61.6}, "the_same_rise_by_the_structures'_B3LYP-D4_kJ_per_mol": 102.0}, "rates": [{"celsius": 25, "barrier_by_ωB97M-V_kJ_per_mol": 124.2, "log10_of_the_rate_per_second_with_1_mol_per_L_of_etchant": {"ωB97M-V": -9.0, "PBE0-D3(BJ)": -5.0, "r²SCAN-D4": 1.8, "LC-ωPBE-D3(BJ)": -12.2, "ωB97M-V in C-PCM": -8.7}, "log10_of_the_dilute_rate_constant_from_the_separate_reactants_by_ωB97M-V_L_per_mol_s": -9.0}, {"celsius": 80, "barrier_by_ωB97M-V_kJ_per_mol": 136.0, "log10_of_the_rate_per_second_with_1_mol_per_L_of_etchant": {"ωB97M-V": -7.3, "PBE0-D3(BJ)": -3.9, "r²SCAN-D4": 1.9, "LC-ωPBE-D3(BJ)": -9.9, "ωB97M-V in C-PCM": -7.0}}], "another_path": {"mechanism": "oxidation in several steps", "points": ["the reactants' complex", {"point": "saddle 3", "what": "Between the two ends of its descents, Si2–O6 forms, H16 moves from O10 to O8, H18 moves from O8 to O1 and H22 moves from O6 to O10.", "unstable_mode_per_cm": "570i", "that_mode_mostly_changes": ["O10–H16", "O8–H16"], "free_energy_at_25_C_kJ_per_mol": {"ωB97M-V": 79.0, "PBE0-D3(BJ)": 73.0, "r²SCAN-D4": 58.5, "LC-ωPBE-D3(BJ)": 80.6, "ωB97M-V in C-PCM": 85.7}, "energy_without_thermal_terms_by_ωB97M-V_kJ_per_mol": 28.6, "centre": "Si2", "centre's_charge": 1.27, "centre's_neighbours": [{"atoms": "Si2–H5", "group": "H, which leaves", "length_ang": 1.486, "bond_order": 0.85, "charge": -0.23}, {"atoms": "Si2–O1", "group": "OH", "length_ang": 1.712, "bond_order": 0.65, "charge": -0.87, "hydrogen_bonds_accepted": 1, "angle_from_the_leaving_atom": 115}, {"atoms": "Si2–O3", "group": "OH", "length_ang": 1.749, "bond_order": 0.6, "charge": -0.95, "hydrogen_bonds_accepted": 0, "angle_from_the_leaving_atom": 91}, {"atoms": "Si2–Ge4", "group": "GeH₃", "length_ang": 2.424, "bond_order": 0.84, "charge": 0.09, "angle_from_the_leaving_atom": 125}, {"atoms": "Si2–O6", "group": "O(O)", "length_ang": 1.877, "bond_order": 0.45, "charge": -0.52, "hydrogen_bonds_accepted": 1, "angle_from_the_leaving_atom": 89}], "other_changing_bonds": [{"atoms": "O1–H18", "length_ang": 1.541, "bond_order": 0.18}, {"atoms": "O6–H22", "length_ang": 1.549, "bond_order": 0.18}, {"atoms": "O8–H16", "length_ang": 1.182, "bond_order": 0.45}, {"atoms": "O8–H18", "length_ang": 1.028, "bond_order": 0.65}, {"atoms": "O10–H16", "length_ang": 1.241, "bond_order": 0.39}, {"atoms": "O10–H22", "length_ang": 1.026, "bond_order": 0.66}], "other_imaginary_modes_counted_as_real_per_cm": ["27i"]}, {"point": "intermediate 2", "what": "an adduct", "molecules": "GeSiH₈O₄ + 3 H₂O", "free_energy_at_25_C_kJ_per_mol": {"ωB97M-V": 53.6, "PBE0-D3(BJ)": 57.2, "r²SCAN-D4": 49.4, "LC-ωPBE-D3(BJ)": 59.4, "ωB97M-V in C-PCM": 50.1}, "energy_without_thermal_terms_by_ωB97M-V_kJ_per_mol": -6.9, "centre": "Si2", "centre's_charge": 1.23, "centre's_neighbours": [{"atoms": "Si2–H5", "group": "H, which leaves", "length_ang": 1.479, "bond_order": 0.86, "charge": -0.19}, {"atoms": "Si2–O1", "group": "OH", "length_ang": 1.673, "bond_order": 0.72, "charge": -0.89, "hydrogen_bonds_accepted": 1, "angle_from_the_leaving_atom": 118}, {"atoms": "Si2–O3", "group": "OH₂", "length_ang": 2.158, "bond_order": 0.27, "charge": -0.73, "hydrogen_bonds_accepted": 0, "angle_from_the_leaving_atom": 81}, {"atoms": "Si2–Ge4", "group": "GeH₃", "length_ang": 2.396, "bond_order": 0.91, "charge": 0.14, "angle_from_the_leaving_atom": 124}, {"atoms": "Si2–O7", "group": "O(O)", "length_ang": 1.758, "bond_order": 0.58, "charge": -0.56, "hydrogen_bonds_accepted": 0, "angle_from_the_leaving_atom": 89}]}, {"point": "saddle 4", "what": "Between the two ends of its descents, H5–O6 forms, Si2–H5 breaks, O6–O7 breaks, H11 moves from O1 to O10 and H22 moves from O10 to O7.", "unstable_mode_per_cm": "669i", "that_mode_mostly_changes": ["H5–O6", "O6–O7"], "free_energy_at_25_C_kJ_per_mol": {"ωB97M-V": 127.3, "PBE0-D3(BJ)": 102.7, "r²SCAN-D4": 62.8, "LC-ωPBE-D3(BJ)": 145.8, "ωB97M-V in C-PCM": 126.8}, "energy_without_thermal_terms_by_ωB97M-V_kJ_per_mol": 70.4, "centre": "Si2", "centre's_charge": 1.34, "centre's_neighbours": [{"atoms": "Si2–H5", "group": "H, which leaves", "length_ang": 1.595, "bond_order": 0.53, "charge": -0.15}, {"atoms": "Si2–O1", "group": "OH₂", "length_ang": 1.804, "bond_order": 0.48, "charge": -0.72, "hydrogen_bonds_accepted": 0, "angle_from_the_leaving_atom": 162}, {"atoms": "Si2–O3", "group": "OH", "length_ang": 1.671, "bond_order": 0.71, "charge": -0.91, "hydrogen_bonds_accepted": 0, "angle_from_the_leaving_atom": 97}, {"atoms": "Si2–Ge4", "group": "GeH₃", "length_ang": 2.397, "bond_order": 0.88, "charge": 0.13, "angle_from_the_leaving_atom": 95}, {"atoms": "Si2–O6", "group": "O(O)", "length_ang": 1.69, "bond_order": 0.69, "charge": -0.57, "hydrogen_bonds_accepted": 0, "angle_from_the_leaving_atom": 63}], "other_changing_bonds": [{"atoms": "H5–O6", "length_ang": 1.714, "bond_order": 0.22}, {"atoms": "O6–O7", "length_ang": 1.724, "bond_order": 0.68}]}, "the products' complex"], "barrier_at_25_C_kJ_per_mol": {"ωB97M-V": 127.3, "PBE0-D3(BJ)": 102.7, "r²SCAN-D4": 62.8, "LC-ωPBE-D3(BJ)": 145.8, "ωB97M-V in C-PCM": 126.8}}, "net_reaction": {"about": "That bond's reaction with the neutral reagent, between separate molecules in the continuum with no explicit water, each at 1 mol/L but for water, which is pure. The path's own products may differ from these, as by taking up water. Against eight measured equilibria, ωB97M-V's net reactions are 28 kJ/mol (109%) too favourable for the four in which HF replaces a borate's OH, and 6 (47%) off on average for the rest.", "smiles": "OO + O[SiH](O)[GeH3] >> O + O[Si](O)(O)[GeH3]", "free_energy_at_25_C_kJ_per_mol": {"ωB97M-V": -447.9, "PBE0-D3(BJ)": -441.3, "r²SCAN-D4": -445.9, "LC-ωPBE-D3(BJ)": -447.9, "CCSD(T)": -459.3, "ωB97M-V in C-PCM": -445.7}, "energy_without_thermal_terms_by_ωB97M-V_kJ_per_mol": -464.3}, "other_saddles_or_held_points": {"about": "These are the structures' own B3LYP-D4 energies, with no thermal terms, above the reactants' complex. None is on the paths above.", "list": [{"between": ["the reactants' complex", "the products' complex"], "is_a_saddle": true, "energy_kJ_per_mol": 108.8, "changing_bonds_ang": ["Si–H 1.59", "H–O 1.77", "O–O 1.66", "O–H 1.43", "O–H 1.44", "O–H 1.06", "O–H 1.06"]}]}, "starts_in_the_search": 8032, "series": ["Si–H, with OH or GeH₃ on the centre, in which what changes is the number of GeH₃ groups on the centre", "Si(GeH₃)–H, with H or OH on the centre, in which what changes is the number of OH groups on the centre", "Si(GeH₃)(OH)₂–H with each etchant"], "structures_ang": {"the separate cluster": ["O -0.442 -1.701 1.087", "Si 0.398 -0.875 -0.080", "O 1.960 -0.558 0.377", "Ge -0.744 1.148 -0.652", "H -0.823 -1.207 1.831", "H 0.532 -1.844 -1.187", "H 2.138 0.203 0.952", "H -0.826 2.081 0.575", "H -0.011 1.902 -1.780", "H -2.182 0.850 -1.123"], "the reactants' complex": ["O 0.743 1.026 -0.856", "Si -0.890 1.016 -1.135", "O -1.749 0.590 0.211", "Ge -1.234 -0.564 -2.893", "H -1.347 2.390 -1.451", "O 1.291 -1.533 1.180", "O 1.809 -1.361 -0.152", "O -1.318 -2.094 0.674", "O 1.742 2.678 0.950", "O 1.674 0.690 2.794", "H 1.111 1.705 -0.213", "H -1.689 -0.358 0.475", "H -2.695 -0.524 -3.392", "H -0.949 -1.997 -2.393", "H -0.313 -0.291 -4.101", "H 0.346 -1.802 1.026", "H 1.469 -0.462 -0.413", "H -1.447 -2.558 -0.170", "H -1.809 -2.612 1.333", "H 1.704 2.032 1.703", "H 1.132 3.392 1.193", "H 1.497 -0.098 2.227", "H 0.921 0.736 3.402"], "saddle 1": ["O 2.098 0.325 -0.589", "Si 0.861 -0.201 -1.626", "O 1.096 -1.676 -2.410", "Ge -1.328 0.789 -1.365", "H 1.265 0.677 -2.802", "O 0.273 -1.374 -0.157", "O 1.189 -2.463 0.167", "O 1.557 1.474 1.840", "O -2.739 0.362 2.211", "O -0.207 -0.488 2.038", "H 2.741 0.895 -1.039", "H 1.532 -1.601 -3.271", "H -1.245 2.063 -0.485", "H -2.456 -0.084 -0.763", "H -1.833 1.261 -2.752", "H 0.384 0.319 2.099", "H 1.395 -2.775 -0.739", "H 1.799 1.132 0.943", "H -3.310 -0.265 2.684", "H -3.093 0.383 1.306", "H 1.165 2.346 1.681", "H 0.010 -0.928 0.924", "H -1.153 -0.172 2.104"], "intermediate 1": ["O 1.264 1.148 2.768", "Si 0.539 1.072 1.171", "O 1.438 -0.314 0.677", "Ge -1.609 0.737 2.238", "H 1.133 2.357 0.704", "O 0.342 1.296 -1.577", "O -0.448 0.989 -0.382", "O 1.288 -0.835 -3.046", "O -1.759 -1.279 -1.011", "O 0.654 -2.123 -0.911", "H 2.130 1.583 2.789", "H 2.055 -0.623 1.358", "H -1.509 -0.325 3.366", "H -2.072 2.039 2.945", "H -2.804 0.301 1.354", "H -0.128 2.066 -1.940", "H -2.358 -1.514 -0.286", "H 0.743 -1.051 -3.819", "H 0.897 -0.012 -2.668", "H -1.399 -0.381 -0.770", "H -0.359 -1.959 -0.919", "H 1.005 -1.422 -0.227", "H 0.957 -1.751 -1.815"], "saddle 2": ["O 0.334 0.896 1.489", "Si -0.838 -0.164 0.885", "O 0.304 -1.328 0.329", "Ge -1.984 -1.526 2.515", "H -1.968 0.948 0.994", "O -1.553 0.292 -0.597", "O -1.021 -0.462 -1.992", "O 0.788 2.784 -0.491", "O 1.052 0.943 -2.291", "O 2.568 -0.635 -0.955", "H 1.790 -0.981 -0.438", "H -0.073 -2.118 -0.087", "H -2.364 -0.694 3.767", "H -1.220 -2.773 3.034", "H -3.329 -2.053 1.948", "H 1.204 0.501 1.659", "H -1.750 -0.177 -2.571", "H 1.603 3.286 -0.333", "H 0.668 2.213 0.307", "H 0.162 0.390 -2.239", "H 0.953 1.726 -1.641", "H 1.750 0.329 -1.855", "H 2.925 -1.397 -1.437"], "the products' complex": ["O 1.694 -1.182 -0.105", "Si 0.799 -0.963 1.248", "O 1.881 -1.319 2.440", "Ge -1.135 -2.365 1.262", "H -0.560 0.861 1.063", "O 0.331 0.608 1.441", "O 0.382 -0.731 -2.401", "O 1.595 2.528 -0.159", "O -0.366 1.864 -1.927", "O -1.962 1.277 0.234", "H -1.542 1.510 -0.628", "H 1.610 -1.180 3.360", "H -1.909 -2.252 2.593", "H -0.758 -3.847 1.057", "H -2.101 -1.962 0.126", "H 1.231 -1.041 -0.977", "H -0.423 -1.271 -2.426", "H 1.280 1.857 0.489", "H 2.478 2.225 -0.422", "H 0.064 0.201 -2.316", "H 0.394 2.205 -1.389", "H -0.524 2.515 -2.627", "H -2.457 0.461 0.062"], "saddle 3": ["O 1.072 0.310 -0.062", "Si 0.027 -0.136 -1.343", "O 0.010 1.424 -2.134", "Ge -2.363 -0.092 -0.938", "H 0.687 -0.757 -2.520", "O -0.077 -1.837 -0.556", "O 1.230 -2.487 -0.460", "O 0.403 -0.067 2.385", "O 2.332 2.742 -0.177", "O -0.838 -2.073 1.881", "H 3.224 2.710 0.203", "H -0.396 2.147 -1.633", "H -2.750 1.258 -0.274", "H -2.995 -1.194 -0.050", "H -3.154 -0.125 -2.273", "H -0.253 -1.038 2.235", "H 1.750 -1.826 0.037", "H 0.699 0.151 1.425", "H 2.466 3.034 -1.092", "H 1.523 1.184 -0.162", "H -0.172 0.661 2.676", "H -0.629 -2.048 0.876", "H -1.797 -1.938 1.958"], "intermediate 2": ["O 0.576 -1.073 -0.291", "Si -0.240 -0.661 1.110", "O -2.025 -1.131 -0.008", "Ge -1.076 1.583 1.193", "H -0.768 -1.760 1.947", "O 1.997 0.585 1.812", "O 1.113 -0.497 2.222", "O 3.310 -1.024 -0.041", "O -2.441 0.454 -2.103", "O 0.236 0.439 -2.556", "H 1.560 -1.145 -0.210", "H -2.223 -0.551 -0.803", "H -2.618 1.651 1.141", "H -0.549 2.421 0.006", "H -0.630 2.294 2.490", "H 3.712 -1.827 0.324", "H 2.150 1.049 2.654", "H 0.401 -0.137 -1.770", "H 3.225 -0.414 0.719", "H -2.705 1.334 -1.795", "H -2.010 -2.042 -0.346", "H 0.499 -0.094 -3.322", "H -1.490 0.546 -2.372"], "saddle 4": ["O 0.927 -0.722 0.490", "Si 0.138 0.740 1.194", "O 1.325 0.822 2.367", "Ge -1.930 -0.326 1.771", "H -0.421 2.222 1.382", "O 0.204 1.766 -0.147", "O 0.763 1.146 -1.655", "O -1.502 -0.209 -2.289", "O -0.470 -2.289 -0.942", "O 2.980 -0.175 -0.970", "H 1.821 -0.592 0.017", "H 1.310 1.629 2.903", "H -2.504 0.313 3.055", "H -1.831 -1.850 2.011", "H -2.971 -0.099 0.650", "H 0.361 -1.381 -0.074", "H 0.797 2.009 -2.102", "H -2.202 0.170 -1.735", "H -0.700 0.347 -2.104", "H -1.140 -2.736 -0.400", "H -0.966 -1.614 -1.483", "H 2.344 0.463 -1.387", "H 3.666 0.368 -0.551"]}, "run_times": ["search by a learned potential (OrbMol-v2) plus a model of solvation, 3 runs (11 to 23 atoms): 26 to 1,260 s each on 16 vCPUs (AMD EPYC, Intel Xeon).", "convergence of saddles, with the descents to their ends, by B3LYP-D4 in C-PCM water, in PySCF, 5 runs (23 atoms): 372 to 540 s each on 8 vCPUs (AMD EPYC, Intel Xeon).", "relaxation of the lowest candidates by B3LYP-D4 in C-PCM water, in PySCF, 4 runs (23 atoms): 219 to 383 s each on 8 vCPUs (AMD EPYC, Intel Xeon).", "vibrations by B3LYP-D4 in C-PCM water, in PySCF, 8 runs (23 atoms): 418 to 725 s each on 16 vCPUs (AMD EPYC, Intel Xeon).", "def2-TZVPD single points in PySCF, in four functionals in SMD water, and in ωB97M-V also in C-PCM and a vacuum, 14 runs (3 to 23 atoms): 18 to 796 s each on 4 vCPUs (AMD EPYC, Intel Xeon).", "search by a learned potential (OrbMol-v2) plus a model of solvation, 3 runs (3 to 10 atoms): 10 to 215 s each on 4 vCPUs (AMD EPYC).", "relaxation of the lowest candidates by B3LYP-D4 in C-PCM water, in PySCF, 5 runs (3 to 13 atoms): 17 to 130 s each on 4 vCPUs (AMD EPYC).", "vibrations by B3LYP-D4 in C-PCM water, in PySCF, 5 runs (3 to 13 atoms): 7 to 237 s each on 4 vCPUs (AMD EPYC, Intel Xeon)."]}